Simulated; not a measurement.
{"formula": "Ca", "space_group": "Fm-3m", "property": "sound speeds, the Debye temperature, and rough estimates of the thermal conductivity", "method": {"name": "Christoffel's equation for sound, starting from the crystal as relaxed in OFR2", "program": "VASP 6.6.1", "run_in": "OFR2", "by_quantity": ["Debye temperature, longitudinal speed of sound, transverse speed of sound: OFR2, from the elastic constants"], "in_general": "The elastic constants, from strained cells in the ground state's own method, give the speeds and the Debye temperature. Cahill's model gives the conductivity of a glass, and Slack's formula a rough one for the crystal, with no scattering calculated and the anharmonicity guessed from Poisson's ratio. In our test on 51 measured crystals, with r²SCAN's elastic constants, Slack's was typically off by a factor of 2.6, either way. The ground state's own program gives the stresses. Our own scripts fit the elastic constants to them, and apply the published formulas."}, "values": {"longitudinal_sound_speed_of_a_polycrystal_in_km/s": 4.48, "shear_sound_speed_of_a_polycrystal_in_km/s": 2.47, "Debye_mean_of_the_sound_speeds_in_km/s": 2.64, "highest_sound_speed_in_any_direction_in_km/s": 5.15, "lowest_sound_speed_in_any_direction_in_km/s": 1.58, "acoustic_impedance_of_a_polycrystal_in_MRayl": 7.2, "Debye_temperature_from_the_elastic_constants_in_K": 227, "least_lattice_thermal_conductivity_at_300_K_by_Cahill's_model_in_W/(m_K)": 0.42, "lattice_thermal_conductivity_at_300_K_by_Slack's_formula_in_W/(m_K)": null}, "structure": {"cell": {"a": 5.501}, "sites": [["Ca", "4a", 0, 0, 0]], "relaxed_in": "OFR2", "starting_structure": "a measured one from the Crystallography Open Database"}, "notes_on_the_results": {"notes": ["Sound, from the elastic constants by VASP's OFR2: in a polycrystal 4.48 km/s lengthwise and 2.47 in shear, from a bulk modulus of 19.1 GPa, a shear modulus of 9.7 GPa and a density of 1.60 g/cm³. Its acoustic impedance is 7.2 MRayl.", "The three waves' speeds in km/s are 3.91, 3.30 and 3.30 along a. Over all directions they range from 1.58 to 5.15.", "Debye temperature: 227 K, from a mean speed of 2.64 km/s, which is over the single crystal's directions and weights the slowest waves most.", "Cahill's model gives 0.42 W/(m K) at 300 K for the conductivity that its lattice would have as a glass, which is roughly the least that it could have.", "In OFR2 it is a metal, whose electrons carry and scatter heat, so Slack's estimate is left out."]}, "run_times": {"this_calculation": ["The learned potential PET-OMat, finite-difference Hessian to precondition DFT's relaxation, 2 runs (1 atom): 1 s each on 4 vCPUs (AMD EPYC).", "VASP, OFR2 relaxation in a fixed cell for the elastic constants, 2 runs (1 atom, 21×21×21 k-mesh, 1 step): 65 to 70 s each on 16 vCPUs (Intel Xeon).", "Together these used 36 vCPU-minutes."]}}